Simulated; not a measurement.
{"formula": "C", "space_group": "P6_3/mmc", "property": "the elastic constants, and the bulk, shear and Young's moduli", "method": {"name": "small strains, starting from the crystal as relaxed in r²SCAN+rVV10", "program": "our DFT code", "run_in": "r²SCAN+rVV10", "as_run": ["Our DFT code strained the relaxed crystal, in r²SCAN+rVV10."], "by_quantity": ["bulk modulus: r²SCAN+rVV10, Hill's mean"], "in_general": "The cell is strained slightly along each independent direction, its atoms are relaxed, and the elastic constants are read from the stresses, in the ground state's own method and magnetic order. The moduli are Hill's means for a dense polycrystal at 0 K. They say how a perfect crystal gives at first, and nothing of when it yields or breaks. Our DFT code, VASP or ABINIT gives the forces and stresses, and our own scripts fit the constants to them. Outside our DFT code they also relax the atoms, and they correct VASP's stress for its cutoff."}, "notes": ["Our DFT code strained the relaxed crystal, in r²SCAN+rVV10."], "caution": "Some of these results are doubtful; see the notes after them.", "values": {"bulk_modulus_in_GPa": 165, "shear_modulus_in_GPa": 121, "Young's_modulus_in_GPa": 291}, "structure": {"cell": {"a": 2.455, "c": 6.679}, "sites": [["C", "2b", 0, 0, 0.25], ["C", "2c", "1/3", "2/3", 0.25]], "relaxed_in": "r²SCAN+rVV10", "starting_structure": "a measured one from the Crystallography Open Database"}, "notes_on_the_results": {"notes": ["Elastic constants in GPa (atoms relaxed under strains of about 2%, x along a and y in the plane of a and b): C₁₁ = 1106, C₁₂ = 191, C₁₃ = −4.5, C₃₃ = 41.5, C₄₄ = 4.3.", "A polycrystal, by Hill's mean: bulk modulus 165 GPa, shear modulus 121 GPa, Young's modulus 291 GPa, Poisson's ratio 0.21. The crystal is so anisotropic that the mean is only a rough guide, since Reuss's and Voigt's bounds put the bulk modulus between 38.5 and 291 GPa and the shear modulus between 9.9 and 231 GPa."]}, "run_times": {"this_calculation": ["Our DFT code, r²SCAN+rVV10 relaxation in a fixed cell for the elastic constants, 4 runs (4 atoms, 9,900 k-points): from 3 s (1 step) to 56 s (6 steps) on 16 vCPUs, summing to 1.9 min."]}}